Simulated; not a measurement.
{"formula": "MoGaAl4", "space_group": "Cmc2_1", "property": "relaxed structure and formation energy", "method": {"name": "r²SCAN", "program": "dft", "known_error": "On alloys and other crystals with few anions or none in our tests, it missed measured formation enthalpies by 0.05 eV per atom and volumes by 1.5% on average. Its competing phases and elements may have used any of our builds. Put on one zero, their energies agreed within 0.13 meV per atom in nine of ten, but about one magnetic run in fifty ended in another state."}, "notes": ["A learned potential took the relaxation's first steps, and DFT finished it. No distortion of lower symmetry was looked for, except any that an order of spins or orbitals brings, so the crystal may be unstable against one.", "The hull is built from a list of measured and predicted phases of these elements, in the same method. Most of those were relaxed by a learned potential and then loosely by DFT, which in a few left the potential's cell as it was.", "In our tests the cohesive energies of 22 transition metals missed by 0.4 eV per atom on average, and a compound carries its elements' errors in proportion.", "The states at the Fermi level are averaged over about 0.1 eV.", "A label such as Al1 counts that element's sites, in the structure's order.", "The formation energy is relative to bcc Mo, α-Ga and fcc Al.", "Our list of phases has no other structure of this formula, so none was compared."], "structure": {"cell": {"a": 3.621, "b": 12.563, "c": 8.072}, "sites": [["Mo", "4a", 0, 0.156, 0], ["Ga", "4a", 0, 0.3341, 0.2478], ["Al", "4a", 0, 0.0038, 0.2587], ["Al", "4a", 0, 0.1839, 0.5028], ["Al", "4a", 0, 0.3313, 0.7551], ["Al", "4a", 0, 0.496, 0.0057]], "relaxed_in": "r²SCAN", "before_relaxation": {"source": "a calculated one from the Alexandria database", "space_group": "Cmc2_1", "cell": {"a": 3.635, "b": 12.718, "c": 8.16}, "sites": [["Mo", "4a", 0, 0.1527, 0], ["Ga", "4a", 0, 0.336, 0.2468], ["Al", "4a", 0, 0.0061, 0.2608], ["Al", "4a", 0, 0.1875, 0.5008], ["Al", "4a", 0, 0.3304, 0.7546], ["Al", "4a", 0, 0.4939, 0.007]]}}, "values": {"formation_energy_eV_per_atom": -0.147, "energy_above_hull_meV_per_atom": 104, "cohesive_energy_eV_per_atom": 3.95, "band_gap_eV": 0.0, "states_at_fermi_level_per_eV_per_atom": 0.28, "unenhanced_sommerfeld_coefficient_mJ_per_K2_per_mol_of_atoms": 0.66, "density_g_per_cm3": 4.95, "volume_Å3_per_atom": 15.3, "magnetic_order": "none", "dimensions_of_bonding": 3, "is_polar": true, "nearest_neighbours_Å": {"Al–Al": 2.69, "Ga–Al": 2.69, "Mo–Al": 2.71}, "neighbours": {"Mo": "9 Al at 2.71 to 2.96 Å and 3 Ga (2 at 2.73 and 1 at 3.00 Å) [cuboctahedron]", "Ga": "9 Al at 2.69 to 2.98 Å and 3 Mo (2 at 2.73 and 1 at 3.00 Å) [cuboctahedron]", "Al1": "8 Al at 2.69 to 3.13 Å, 2 Mo at 2.80 and 2.83 Å and 2 Ga at 2.80 Å [cuboctahedron]", "Al2": "3 Ga (2 at 2.69 and 1 at 2.79 Å), 7 Al at 2.70 to 3.13 Å and 2 Mo at 2.71 Å [cuboctahedron]", "Al3": "7 Al at 2.70 to 2.96 Å, 3 Mo (2 at 2.75 and 1 at 2.96 Å) and 2 Ga at 2.76 Å [cuboctahedron]", "Al4": "8 Al at 2.69 to 2.96 Å, 2 Mo at 2.71 Å and 2 Ga at 2.82 and 2.98 Å [cuboctahedron]"}, "shortest_distances_of_other_pairs_Å": {"Mo–Mo": 3.62, "Ga–Ga": 3.62}, "lowest_mixture_of_other_formulas": [{"formula": "MoAl5", "space_group": "P6_322", "share_of_atoms": 0.5, "formation_energy_eV_per_atom": -0.266, "structure_is_from": "the Materials Project"}, {"formula": "MoAl3", "space_group": "C2/m", "share_of_atoms": 0.333, "formation_energy_eV_per_atom": -0.355, "structure_is_from": "the Materials Project"}, {"formula": "Ga", "share_of_atoms": 0.167}], "energy_above_that_mixture_meV_per_atom": 104}, "notes_on_the_results": {"notes": ["No lower state came from starting with parallel or opposed spins."]}, "run_times": {"relaxation_and_ground_state": ["The learned potential PET-MAD, first guess at the structure, which DFT may not use (12 atoms): 14 s on 4 vCPUs (AMD EPYC).", "r²SCAN single point, 4 runs (12 atoms): from 16 s to 28 s (both of those: 240 k-points, light settings) on 4 vCPUs (Intel Xeon), summing to 89 s.", "r²SCAN single point, 7 runs (spin-polarised, light settings): from 7 s (12 atoms, 240 k-points) to 29 s (24 atoms, 120 k-points) on 16 vCPUs, summing to 1.9 min.", "r²SCAN relaxation, 2 runs (12 atoms): 11 s (240 k-points, 6 steps) and 19 s (450 k-points, 4 steps) on 16 vCPUs (Intel Xeon).", "r²SCAN single point with band energies (12 atoms, 288 k-points, bands at 217 k-points): 11 s on 16 vCPUs (Intel Xeon).", "Together these used 49 vCPU-minutes."]}}